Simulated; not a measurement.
{"material": "amorphous SiO₂/largely crystalline HfO₂ with an oxide layer of 75% P and 25% In", "family": "dipole layers between amorphous silica and largely crystalline hafnia", "design": {"dopant": "P", "codopant": "In", "share": 25}, "added_cations_1e14_per_cm2": {"In": 1.81, "P": 5.44}, "method": "Learned potentials made this structure. NEP89 quenched the two films, and PET-MAD relaxed them, and then, with every mass set to 25 u, melted the middle of the stack at 5000 K, held it at 3200 K for 4.5 ps, cooled it to 1400 K in 9 ps and then to 100 K, and relaxed it. r²SCAN at 500 eV (PAW, Γ point, dipole correction) then relaxed it for up to 12 steps, towards 0.12 eV/Å. Atoms tagged 0 stayed where the potentials put them, and those tagged 2 moved as one body. The undoped stacks' and crystalline oxides' values were calculated beforehand in the DFT code, with the same PAW files. A threshold shift is the vacuum step of a blank, which is the same stack with a layer of HfO₂, less this stack's. In trials with P alone, no chain of bonds joined the silica to the hafnia in 3 of 16 cells. The shift of such a cell is that of two separate faces with the oxide between them, and not of a bonded gate stack.", "check_against_measurements": "This method missed its check: for six elements, differences between mean shifts were 0.32 V off, where 0.25 was allowed and predicting no change gives 0.44. That supports a large change's direction, and not its size. The other quantities are unchecked. No measured shift was compared for In. No measured shift was compared for P.", "limits": "There is no silicon channel, gate metal or fixed charge, and the layer was put at the interface by hand. The potentials have no explicit long-range electrostatics. PET-MAD's energies favour large dipoles more than r²SCAN's do, so it probably exaggerates differences between layers. The slab's free faces can set its gap. The melt's height is fixed by an assumed volume for each oxide, which the added thickness mostly repeats.", "note": "This is one small glass. Its step scatters from glass to glass by 0.6 to 1.2 V, depending on the layer, so only the mean of many is a prediction. A state's shares are as the DFT code divides it among the atoms, and another division would give other shares.", "zero_of_the_shifts": "The blank only adds HfO₂ to HfO₂, which should shift nothing, yet its vacuum step lies 0.26 ± 0.05 V from that of the stack with no layer, for an unknown cause. So the zero of these shifts is unsure by about that much, and those from the blank were mostly more negative than the measured ones.", "threshold_shift_of_all_cells_V": {"mean": -0.354, "standard_error": 0.098, "cells": 124, "mean_from_the_stack_with_no_layer": -0.081}, "r2SCAN": {"vacuum_step_hafnia_less_silica_eV": -0.894, "slab_gap_eV": 4.004, "highest_filled_state_shares": {"O": 0.95, "Si": 0.0, "Hf": 0.03, "P": 0.0, "In": 0.01}, "lowest_empty_state_shares": {"O": 0.43, "Si": 0.0, "Hf": 0.51, "P": 0.01, "In": 0.05}, "threshold_shift_V": -0.523, "largest_force_left_eV_per_angstrom": 0.091, "dopants": {"In": {"effective_coordination_number": 5.19, "oxygen_bond_angstrom": 2.132, "share_of_its_oxygens_on_Si": 0.0, "share_of_its_oxygens_on_Hf": 0.58}, "P": {"effective_coordination_number": 3.93, "oxygen_bond_angstrom": 1.533, "share_of_its_oxygens_on_Si": 0.13, "share_of_its_oxygens_on_Hf": 0.61}}, "Si_O_Si_bridges": 45, "oxygens_on_one_Si": 6, "O_O_bonds": 0}, "structure_from_the_learned_potentials": {"cell_angstrom": [10.5, 10.5, 30.0], "elements": "O O O O O O Si O O O O O Si Si O O Si O O Si O O Si Si O O O Si O Si Si O O O O O Si O O O Si O O Si Si Si O Si Si Si Si Si O O Si Si O O O O O Si O O Si O O O O O O O Hf O Hf Hf O Hf Hf Hf O Hf O O O O O O O Hf Hf O Hf Hf O O O O Hf O O O Hf O O O O Hf O O O O O Hf O O O Hf Hf Hf O Hf O O O Hf Hf O O O O O O O O O O Hf Hf O O O Hf O O P In O P O O O O O O O O P O In P P O P O O O O O O", "tags": "11011101000011110100001111110101011001101010001011111001111110011000000121112121222212212121211121221121211211122111211112222122112212222121112211111111111111111111111111", "positions_angstrom": [[8.7, 4.937, 12.813], [4.359, 1.728, 13.642], [5.738, 10.232, 6.277], [4.756, 7.567, 13.172], [3.281, 5.516, 13.818], [4.313, 1.134, 10.872], [6.43, 6.566, 7.505], [0.418, 5.852, 11.584], [1.25, 0.537, 7.39], [0.655, 1.933, 5.27], [3.642, 8.702, 6.715], [6.142, 5.999, 9.027], [7.206, 4.261, 12.907], [5.075, 6.778, 10.039], [10.054, 1.334, 9.073], [5.578, 10.07, 12.595], [0.728, 7.141, 7.906], [2.28, 1.941, 9.381], [9.621, 7.134, 5.36], [8.644, 1.46, 8.244], [10.139, 5.967, 7.664], [3.02, 0.403, 5.597], [4.531, 5.968, 12.908], [9.683, 0.78, 12.563], [7.257, 8.038, 12.872], [8.704, 1.564, 11.553], [9.424, 7.973, 11.338], [10.007, 4.57, 11.862], [0.461, 9.756, 5.164], [5.807, 8.481, 12.35], [0.999, 1.764, 8.427], [4.462, 5.84, 11.241], [2.16, 6.698, 7.254], [0.844, 7.37, 9.494], [6.937, 3.482, 11.511], [4.944, 6.432, 6.791], [1.363, 0.512, 5.774], [7.696, 2.378, 9.198], [8.951, 9.954, 13.081], [7.773, 0.113, 8.018], [3.356, 0.723, 9.59], [8.379, 9.39, 5.848], [0.534, 3.449, 12.429], [7.14, 9.61, 6.905], [4.124, 10.233, 6.655], [3.674, 7.267, 7.426], [6.125, 3.215, 16.091], [10.28, 2.947, 6.255], [0.401, 7.354, 11.03], [8.82, 8.372, 12.791], [1.82, 9.828, 11.616], [8.165, 2.815, 10.669], [9.342, 3.937, 10.525], [0.056, 8.493, 7.311], [9.87, 8.713, 5.858], [4.326, 0.582, 12.427], [0.553, 0.319, 11.815], [1.441, 8.281, 11.856], [5.946, 5.178, 13.297], [9.501, 7.583, 14.025], [9.986, 1.683, 13.893], [9.252, 5.818, 6.307], [8.962, 2.128, 6.793], [5.721, 8.086, 10.772], [0.675, 2.797, 13.909], [9.746, 4.379, 5.664], [3.961, 7.389, 9.021], [6.796, 8.162, 7.568], [7.65, 5.815, 6.713], [4.055, 0.388, 8.148], [0.745, 3.134, 7.57], [2.45, 9.974, 10.119], [5.208, 6.644, 23.305], [8.89, 1.724, 21.182], [1.839, 5.305, 19.184], [6.97, 5.704, 20.241], [5.207, 2.76, 24.779], [6.72, 8.984, 20.626], [3.457, 4.056, 24.409], [10.298, 7.551, 20.554], [1.708, 2.76, 24.781], [6.958, 9.307, 24.406], [10.458, 0.277, 23.02], [6.957, 2.806, 22.824], [3.988, 5.766, 16.717], [5.21, 8.012, 24.776], [5.207, 10.452, 24.831], [1.855, 1.434, 21.146], [3.455, 2.805, 22.824], [9.415, 4.442, 17.787], [3.457, 9.306, 24.406], [7.288, 7.653, 19.437], [6.955, 4.056, 24.408], [9.204, 0.594, 19.465], [7.229, 0.325, 19.992], [2.153, 9.493, 20.54], [3.457, 0.278, 23.017], [5.646, 6.021, 18.42], [8.705, 6.642, 23.307], [10.461, 8.056, 22.82], [3.479, 4.102, 18.853], [9.416, 9.274, 20.312], [10.458, 9.304, 24.408], [10.227, 5.325, 19.623], [3.458, 5.528, 23.019], [8.671, 6.698, 21.257], [5.156, 1.583, 21.313], [1.707, 6.642, 23.304], [1.733, 6.822, 21.064], [6.054, 0.212, 17.319], [7.435, 1.138, 15.458], [8.708, 8.011, 24.778], [8.707, 10.453, 24.836], [6.827, 2.523, 20.625], [5.299, 6.975, 21.186], [4.837, 9.258, 19.895], [10.458, 2.804, 22.826], [9.024, 7.8, 15.893], [10.092, 3.538, 20.832], [3.786, 2.907, 20.478], [1.712, 3.933, 20.638], [5.208, 1.393, 23.306], [3.458, 8.055, 22.822], [1.707, 5.202, 24.832], [5.207, 5.202, 24.833], [2.305, 5.125, 15.586], [1.707, 1.392, 23.308], [8.709, 2.761, 24.781], [4.821, 8.138, 17.235], [5.484, 2.381, 19.067], [8.704, 5.202, 24.835], [6.956, 5.528, 23.019], [0.761, 4.043, 14.903], [6.961, 8.057, 22.821], [1.707, 8.01, 24.775], [6.96, 0.28, 23.018], [1.708, 10.451, 24.834], [3.56, 7.968, 20.724], [10.456, 4.056, 24.41], [10.479, 8.818, 16.734], [7.533, 4.465, 18.643], [5.521, 4.212, 20.786], [8.709, 1.393, 23.309], [10.455, 5.528, 23.021], [3.435, 3.317, 15.52], [3.374, 1.916, 14.909], [5.39, 3.98, 17.842], [7.569, 9.201, 15.973], [1.26, 8.125, 17.276], [8.206, 4.177, 21.03], [9.736, 2.712, 19.023], [2.305, 9.169, 17.534], [8.954, 6.115, 16.771], [3.61, 0.827, 15.911], [7.437, 3.086, 14.039], [1.645, 7.058, 16.229], [3.383, 6.873, 18.913], [7.43, 2.728, 15.535], [0.806, 7.429, 18.607], [4.147, 10.157, 17.763], [1.956, 0.413, 19.995], [4.49, 6.785, 17.768], [8.667, 3.193, 16.266], [7.37, 0.062, 16.647], [8.553, 0.377, 17.545], [2.974, 10.23, 12.668], [1.086, 4.697, 17.433], [3.178, 0.971, 19.207], [0.722, 0.432, 19.13], [1.977, 1.826, 14.194]]}, "structure_after_r2SCAN": {"cell_angstrom": [10.5, 10.5, 30.0], "elements": "O O O O O O Si O O O O O Si Si O O Si O O Si O O Si Si O O O Si O Si Si O O O O O Si O O O Si O O Si Si Si O Si Si Si Si Si O O Si Si O O O O O Si O O Si O O O O O O O Hf O Hf Hf O Hf Hf Hf O Hf O O O O O O O Hf Hf O Hf Hf O O O O Hf O O O Hf O O O O Hf O O O O O Hf O O O Hf Hf Hf O Hf O O O Hf Hf O O O O O O O O O O Hf Hf O O O Hf O O P In O P O O O O O O O O P O In P P O P O O O O O O", "tags": "11011101000011110100001111110101011001101010001011111001111110011000000121112121222212212121211121221121211211122111211112222122112212222121112211111111111111111111111111", "positions_angstrom": [[8.876, 4.974, 12.739], [4.524, 1.747, 13.512], [5.738, 10.232, 6.277], [4.878, 7.582, 13.135], [3.454, 5.448, 13.714], [4.384, 1.147, 10.804], [6.43, 6.566, 7.505], [0.574, 5.864, 11.531], [1.25, 0.537, 7.39], [0.655, 1.933, 5.27], [3.642, 8.702, 6.715], [6.142, 5.999, 9.027], [7.374, 4.324, 12.824], [5.101, 6.799, 10.018], [10.058, 1.317, 9.061], [5.71, 10.083, 12.509], [0.728, 7.141, 7.906], [2.278, 1.934, 9.384], [9.621, 7.134, 5.36], [8.644, 1.46, 8.244], [10.139, 5.967, 7.664], [3.02, 0.403, 5.597], [4.692, 5.98, 12.86], [9.794, 0.813, 12.494], [7.37, 8.038, 12.781], [8.805, 1.638, 11.524], [9.508, 7.973, 11.244], [10.172, 4.577, 11.789], [0.461, 9.756, 5.164], [5.914, 8.49, 12.291], [0.999, 1.764, 8.427], [4.552, 5.845, 11.216], [2.16, 6.698, 7.254], [0.919, 7.402, 9.469], [7.065, 3.604, 11.411], [4.944, 6.432, 6.791], [1.363, 0.512, 5.774], [7.737, 2.416, 9.181], [9.039, 9.983, 12.963], [7.773, 0.113, 8.018], [3.376, 0.734, 9.575], [8.379, 9.39, 5.848], [0.697, 3.445, 12.337], [7.14, 9.61, 6.905], [4.124, 10.233, 6.655], [3.674, 7.267, 7.426], [6.367, 3.105, 15.942], [10.28, 2.947, 6.255], [0.497, 7.372, 11.004], [8.922, 8.401, 12.695], [1.912, 9.833, 11.6], [8.282, 2.877, 10.618], [9.495, 3.957, 10.447], [0.056, 8.493, 7.311], [9.87, 8.713, 5.858], [4.447, 0.575, 12.343], [0.667, 0.352, 11.756], [1.513, 8.297, 11.855], [6.138, 5.248, 13.254], [9.677, 7.608, 13.882], [10.156, 1.688, 13.823], [9.252, 5.818, 6.307], [8.962, 2.128, 6.793], [5.77, 8.109, 10.716], [0.853, 2.79, 13.818], [9.746, 4.379, 5.664], [3.961, 7.389, 9.021], [6.796, 8.162, 7.568], [7.65, 5.815, 6.713], [4.055, 0.388, 8.148], [0.745, 3.134, 7.57], [2.517, 9.96, 10.096], [5.596, 6.544, 23.071], [9.282, 1.617, 20.944], [2.199, 5.236, 19.043], [7.344, 5.63, 20.039], [5.596, 2.66, 24.544], [7.093, 8.895, 20.393], [3.846, 3.956, 24.174], [10.665, 7.485, 20.349], [2.096, 2.66, 24.547], [7.347, 9.207, 24.172], [10.846, 0.177, 22.786], [7.346, 2.706, 22.59], [4.319, 5.674, 16.52], [5.598, 7.912, 24.542], [5.596, 10.352, 24.596], [2.253, 1.342, 20.923], [3.844, 2.705, 22.59], [9.768, 4.357, 17.572], [3.846, 9.206, 24.172], [7.683, 7.594, 19.197], [7.344, 3.956, 24.174], [9.552, 0.509, 19.213], [7.595, 0.24, 19.751], [2.521, 9.408, 20.3], [3.846, 0.178, 22.783], [5.999, 5.999, 18.206], [9.094, 6.542, 23.072], [10.85, 7.957, 22.586], [3.834, 4.046, 18.696], [9.79, 9.197, 20.07], [10.846, 9.204, 24.173], [10.581, 5.231, 19.416], [3.847, 5.429, 22.785], [9.038, 6.624, 21.027], [5.535, 1.483, 21.083], [2.096, 6.542, 23.07], [2.122, 6.724, 20.831], [6.352, 0.2, 17.094], [7.716, 1.09, 15.225], [9.096, 7.911, 24.543], [9.096, 10.353, 24.601], [7.191, 2.44, 20.39], [5.691, 6.918, 20.953], [5.208, 9.173, 19.643], [10.847, 2.704, 22.592], [9.288, 7.753, 15.767], [10.448, 3.443, 20.61], [4.149, 2.789, 20.263], [2.051, 3.838, 20.454], [5.597, 1.293, 23.072], [3.847, 7.955, 22.588], [2.096, 5.102, 24.598], [5.596, 5.102, 24.599], [2.545, 5.058, 15.487], [2.096, 1.292, 23.074], [9.097, 2.662, 24.547], [5.13, 8.065, 16.957], [5.833, 2.316, 18.858], [9.092, 5.102, 24.6], [7.345, 5.428, 22.785], [0.948, 4.03, 14.814], [7.35, 7.957, 22.587], [2.096, 7.911, 24.541], [7.348, 0.18, 22.784], [2.097, 10.352, 24.6], [3.94, 7.898, 20.49], [10.845, 3.956, 24.176], [10.778, 8.754, 16.554], [7.894, 4.431, 18.434], [5.904, 4.136, 20.57], [9.098, 1.294, 23.075], [10.844, 5.428, 22.786], [3.654, 3.248, 15.439], [3.56, 1.875, 14.79], [5.729, 3.955, 17.679], [7.828, 9.149, 15.772], [1.568, 8.071, 17.091], [8.575, 4.093, 20.815], [10.052, 2.626, 18.784], [2.608, 9.117, 17.34], [9.317, 6.037, 16.565], [3.811, 0.737, 15.725], [7.626, 3.083, 13.87], [1.963, 7.006, 16.053], [3.726, 6.825, 18.686], [7.673, 2.675, 15.35], [1.136, 7.365, 18.417], [4.47, 10.067, 17.522], [2.327, 0.332, 19.762], [4.826, 6.722, 17.536], [8.909, 3.152, 16.068], [7.663, 0.024, 16.419], [8.865, 0.327, 17.296], [3.103, 10.22, 12.618], [1.437, 4.63, 17.29], [3.543, 0.891, 18.972], [1.082, 0.386, 18.92], [2.157, 1.819, 14.084]]}, "run_times": ["melt and quench of 2 cells with the learned potential PET-MAD, 64 runs (170 atoms): 2,141 to 4,055 s each on 4 vCPUs (AMD EPYC, Intel Xeon).", "r²SCAN relaxation, 128 runs (170 atoms): 120 to 1,456 s each on 16 vCPUs (AMD EPYC, Intel Xeon).", "HSE06 single point, 4 runs (170 atoms): 403 to 1,291 s each on 16 vCPUs (AMD EPYC, Intel Xeon)."]}